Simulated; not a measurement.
{"formula": "WCo10B3", "space_group": "Fm-3m", "property": "plasma frequency and Fermi velocity", "method": {"name": "r²SCAN", "program": "The DFT code and BoltzTraP2 26.3.1", "known_error": "In our tests on 28 metals, its plasma frequencies missed the measured ones by 13% in the median and were mostly too high, most of all in the magnets Fe and FeSn, at 1.7 and 2.6 times the measured."}, "notes": ["BoltzTraP2 interpolated the bands from 455 irreducible k-points. The sums over the Fermi surface are at 300 K, without spin–orbit coupling. The plasma frequency is Drude's, unscreened. All electrons are taken to have one mean free path λ, which isn't calculated. Correlations that make electrons heavier are left out.", "These are the figures of the magnetic order that is given, and can change much with that order.", "The remaining notes are on the crystal's structure and ground state.", "r²SCAN puts the magnetic metals Cr, Fe and Co too low in energy beside many of their compounds, so one that has been made can seem unstable, most of all where that element is among its competing phases.", "r²SCAN can give a metal moments that are too large, or that the real one lacks, and can choose the wrong order."], "values": {"plasma_frequency_eV": 2.11, "rms_fermi_velocity_1e5_m_per_s": 1.8, "resistivity_times_mean_free_path_1e-16_ohm_m2": 26.5, "spin_polarisation_of_current_percent": 32}, "structure": {"cell": {"a": 10.36}, "sites": [["W", "8c", 0.25, 0.25, 0.25], ["Co", "32f", 0.3823, 0.3823, 0.3823], ["Co", "48h", 0, 0.1707, 0.1707], ["B", "24e", 0.2741, 0, 0]], "relaxed_in": "r²SCAN", "starting_structure": "a calculated one from the Alexandria database"}, "ground_state": {"method": "r²SCAN", "program": "dft", "energy_above_hull_meV_per_atom": 57, "magnetic_order": "ferromagnetic"}, "notes_on_the_results": {"notes": ["The mean plasma frequency is 1.71 eV for the majority spin and 1.23 eV for the minority spin, which add in squares. In these sums the two spins have 0.13 and 0.39 states per eV and atom, with root-mean-square velocities of 2.94 and 1.21 × 10⁵ m/s. With one relaxation time, the current's spin polarisation is 32%, in favour of the majority spin."]}, "run_times": {"this_property": ["r²SCAN single point with band energies, 15 runs (28 atoms, 7×7×7 k-mesh, spin-polarised): from 21 s (bands at 35 k-points) to 2.2 min (bands at 160 k-points) on 16 vCPUs, summing to 23 min.", "BoltzTraP2, band interpolation and Boltzmann transport, 5 runs (28 atoms): from 6 s (25 bands, 20 irreducible k-points) to 14 s (26 bands, 455 irreducible k-points) on 4 vCPUs (Intel Xeon), summing to 41 s.", "Together these used 6.1 vCPU-hours."]}}